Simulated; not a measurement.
{"film": "amorphous In–Ga–Zn oxide (In:Ga:Zn = 1:3:2)", "defect": "an oxygen vacancy", "method": "Plane-wave PAW DFT in VASP 6.6.1, with the potentials In_d, Ga_d_GW, Zn, O and H, at 450 eV, in a periodic amorphous cell of about 72 metal atoms, made self-consistent at the one k-point (¼, ¼, ¼). Each run begins with a rough one in PBEsol, which in a charged cell gives a BRMIX warning, as it starts from neutral atoms. Every run is a single point at a structure that r²SCAN relaxed in our DFT code, in a cell that a learned potential had quenched. A defect's structure is a minimum from a search about one site. It needn't be the lowest there, nor its charge the stable one. The cell has one defect for about 100 O, and a uniform background cancels any charge. Its O are matched to the perfect film's by the least movement, which also names any vacant site, and a distance from the defect is from the nearest of that site and its H. r²SCAN and LAK are meta-GGAs, and HSE06 is a screened hybrid. A quadrupole coupling, as NMR sees it, is C_Q = eQV_zz/h, where V_zz is the largest principal value in size of the electric field gradient at the nucleus, with the atoms at rest and no spin. η is that tensor's asymmetry, from 0 to 1, and near 1 the sign of C_Q means little. Q is 2.85783 for ²H, −25.58 for ¹⁷O, 772 for ¹¹⁵In, 107 for ⁷¹Ga and 122 for ⁶⁷Zn, in mb (Pyykkö, Mol. Phys. 116, 1328, 2018), the last good to 8%. The cores are frozen, so their polarisation is left out. The atoms described are any H, any hydroxyl's O, the nearest metal to any H on metal and, where electrons are trapped, the nearby metal or pair of metals whose spheres gain most s electrons in r²SCAN. Beside an H, those must also match the metals that hold the electrons in our DFT code. If that leaves no O or no metal, the most changed one is added, which is that within 4 Å whose 1s level the defect moves most, up or down. In, Ga and Zn count as bonded to O within 2.65, 2.35 and 2.5 Å, and to H within 2.45, 2.2 and 2.25, and H to O within 1.3.", "film's_making": "The film is modelled by 8 cubic, periodic and stoichiometric cells of 168 atoms, with no surface and no hydrogen of their own. A learned potential cooled each from a melt, at 10 K/ps from 1,900 to 700 K, at no pressure. r²SCAN relaxed the cells to zero pressure, though a cube keeps a shear stress of about 1 GPa, and aged them: it put a vacancy (neutral, and +2) or a proton at each O, or a hydride beside each metal atom, relaxed, undid that and relaxed again, and kept any form that was over 0.04 eV lower with no O–O or metal–metal bond. A wider search can still find lower ones. A sputtered or ALD film isn't made so, and its structure may differ.", "known_errors": "Against PySCF's r²SCAN with all electrons in 11 small molecules, the gradients at In, Ga and Zn were on average 10 to 12% too small with the usual potentials, and 2 to 4% with semicore ones, which free the next s and p shells. With either they were about 4% too small at O, and 3% too large at H. In four cells of amorphous InGaZnO₄, semicore potentials raised In's by 10%, Ga's by 9% and Zn's by 4%. No value here is corrected for that. In five defects' cells with the usual potentials, a cutoff of 600 eV or four k-points moved an element's in r²SCAN by under 1% on average. No larger cell was tried, and no second code has repeated a film.", "lab_check": "Against seven measured couplings of Zn, Ga and O in crystalline oxides and hydroxides, r²SCAN's median miss was 20%, which misses our bar of 15%, LAK's 20% and HSE06's 18%. r²SCAN's were 20 to 26% too small at three Ga, 43% at the one Zn, and up to 17% too large at three O. With semicore potentials, which we tried afterwards, its median miss was 18%. We found none at In or H, or in a film.", "series": "Quadrupole couplings: oxygen vacancies in amorphous In–Ga–Zn oxide (In:Ga:Zn = 1:3:2)", "cell": {"name": "cell 8, site 142", "atoms_with_no_defect": "In12 Ga36 Zn24 O96", "side_Å": 12.84, "film's_density_g/cm³": 5.48}, "charge": "0", "metals_about_the_vacant_site_in_the_perfect_film": "Ga3", "atoms_within_4_Å_of_the_defect_or_described_below,_by_their_numbers_in_this_cell,_xyz_in_Å": "the vacant site: 0.00 0.00 0.00; Ga 14: -0.56 -0.57 -1.39; O 96: 1.19 -1.01 -0.91; O 114: -1.51 -1.59 -0.02; O 103: -0.04 1.06 -2.20; Ga 42: 2.52 0.13 -0.07; O 115: -0.53 -0.20 2.47; Zn 68: -0.40 -2.02 1.57; Ga 33: -1.22 1.44 1.84; O 146: -1.24 2.38 0.24; O 91: 1.96 1.92 -0.27; O 90: 2.48 0.09 1.82; Ga 24: 1.53 2.01 -2.09; O 153: -1.84 -0.88 -2.64; O 119: 1.41 -2.63 1.59; O 105: 0.66 2.48 2.23; In 4: 0.60 3.58 0.34; Ga 16: 2.08 -2.07 -2.19; O 121: -3.08 0.76 1.88; Zn 50: -1.28 2.52 -2.57; Ga 13: 2.28 1.68 2.67; Ga 12: 2.63 -1.67 2.48", "nuclei": [{"nucleus": "¹⁷O of atom 114", "is": "the most changed O within 4 Å", "neighbours_(and_how_many_O_each_metal_has)": "Ga at 1.94 Å (4 O), Zn at 1.98 Å (4 O), Ga at 1.99 Å (6 O)", "from_the_defect_Å": 2.19, "in_the_perfect_film": "Ga at 1.83 Å (4 O), Zn at 1.97 Å (4 O), In at 2.20 Å (6 O)", "moved_from_there_Å": 0.69, "in_the_perfect_film_in_r²SCAN": {"C_Q_MHz": 4.87, "η": 0.78}, "C_Q_MHz": {"r²SCAN": -3.78, "LAK": -3.68, "HSE06": -3.91}, "η": {"r²SCAN": 0.4, "LAK": 0.38, "HSE06": 0.39}}, {"nucleus": "⁷¹Ga of atom 42", "is": "a metal with a share of the trapped electrons", "neighbours": "O at 1.89, 1.89 and 1.94 Å; nearest metal Ga at 2.39 Å", "from_the_defect_Å": 2.52, "in_the_perfect_film": "O at 1.82, 1.84, 1.85 and 1.86 Å; nearest metal Ga at 3.00 Å", "moved_from_there_Å": 0.81, "s_electrons_gained_in_r²SCAN": 0.12, "in_the_perfect_film_in_r²SCAN": {"C_Q_MHz": -8.9, "η": 0.3}, "C_Q_MHz": {"r²SCAN": -24.0, "LAK": -25.6, "HSE06": -25.4}, "η": {"r²SCAN": 0.4, "LAK": 0.37, "HSE06": 0.38}}], "other_atoms_within_4_Å": {"columns": "the atom (and its neighbours), its distance from the defect in Å, C_Q in MHz in the perfect film in r²SCAN, the same here in r²SCAN, LAK and HSE06, and η here in r²SCAN", "rows": ["Ga 14 (4 O) 1.61 -18.9 43.8 43.9 45.0 0.32", "O 96 (Ga3) 1.80 6.03 5.47 5.19 5.62 0.15", "O 103 (Ga2Zn) 2.44 4.06 4.92 4.60 5.10 0.87", "O 115 (GaZn3) 2.54 -3.08 -3.87 -3.76 -3.99 0.56", "Zn 68 (4 O) 2.59 24.8 22.8 23.4 23.1 0.89", "Ga 33 (5 O, was 4 O) 2.64 40.1 -16.1 -16.3 -16.9 0.58", "O 146 (InGa2) 2.70 4.13 -3.38 -3.25 -3.48 0.92", "O 91 (InGa2) 2.76 3.82 4.57 4.25 4.82 0.65", "O 90 (Ga3) 3.07 5.53 5.54 5.19 5.75 0.49", "Ga 24 (4 O) 3.27 -21.5 -22.7 -22.7 -23.7 0.48", "O 153 (In2Ga) 3.34 5.76 6.22 5.84 6.44 0.26", "O 119 (GaZn2) 3.39 4.50 5.50 5.06 5.64 0.44", "O 105 (InGa3, was InGa2) 3.40 3.68 2.19 2.01 2.37 0.49", "In 4 (6 O) 3.65 254 -183 -180 -192 0.83", "Ga 16 (4 O) 3.66 14.9 9.1 9.2 9.4 0.15", "O 121 (InGaZn2) 3.69 3.31 3.73 3.53 3.83 0.08", "Zn 50 (5 O, was 4 O) 3.82 -14.1 -16.1 -16.4 -16.6 0.97", "Ga 13 (4 O) 3.89 -16.2 17.0 17.1 17.6 0.52", "Ga 12 (4 O) 3.98 21.3 19.4 19.4 20.3 0.87"]}, "run_times": ["r²SCAN ground state, with core levels and field gradients, in VASP, 2 runs (167 to 168 atoms): 621 to 898 s each on 16 vCPUs (Intel Xeon).", "LAK ground state, with core levels and field gradients, in VASP (167 atoms): 774 s on 16 vCPUs (AMD EPYC).", "HSE06 ground state, with core levels and field gradients, in VASP (167 atoms): 2,241 s on 16 vCPUs (AMD EPYC)."]}